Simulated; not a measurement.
{"formula": "Y2MgIr", "space_group": "P4/mmm", "property": "Bader charges", "method": {"name": "r²SCAN, with Bader's analysis of the density", "program": "our DFT code", "known_error": "In our tests on over 100 crystals, our DFT code's and VASP's mean charges of an element differed by 0.01 e in the median, and by about 0.3 e at most, in perchlorates, where our DFT code's match a calculation with all the electrons."}, "notes": ["A Bader charge is not an oxidation state: in a salt it's usually smaller, and in an alloy it also counts how the atoms share the space.", "Our own script averages the atoms' charges, and gives any maximum of the density on a bond between two like atoms of a non-metal or metalloid to those atoms.", "Electrons between the atoms, as in an electride, count as an atom's unless the density has a maximum there.", "The values leave out spin–orbit coupling."], "structure": {"cell": {"a": 3.504, "c": 7.816}, "sites": [["Y", "2g", 0, 0, 0.2924], ["Mg", "1c", 0.5, 0.5, 0], ["Ir", "1d", 0.5, 0.5, 0.5]], "relaxed_in": "r²SCAN", "starting_structure": "a calculated one from the Alexandria database"}, "values": {"mean_charges_e": {"Y": 1.47, "Mg": -0.45, "Ir": -2.49}, "mean_basin_volumes_Å3": {"Y": 17.6, "Mg": 27.6, "Ir": 33.1}}, "ground_state": {"method": "r²SCAN", "program": "our DFT code", "energy_above_hull_meV_per_atom": 73, "magnetic_order": "none"}, "run_times": {"this_property": ["Our DFT code, r²SCAN single point with Bader charges (4 atoms, 2,250 k-points): 21 s on 4 vCPUs (AMD EPYC)."]}}